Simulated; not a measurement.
{"material": "LaAl₀.₂₅Lu₀.₇₅O₃/Ba₀.₅Ca₀.₅Sn₀.₇₅Ti₀.₂₅O₃ on KTaO₃(001)", "family": "junctions of perovskite oxides", "design": {"substrate": "KTaO3", "face": "001", "first": "LaAl0.25Lu0.75O3", "second": "Ba0.5Ca0.5Sn0.75Ti0.25O3"}, "junction": "LaAl₀.₂₅Lu₀.₇₅O₃/Ba₀.₅Ca₀.₅Sn₀.₇₅Ti₀.₂₅O₃ on KTaO₃(001)", "structure": "perovskite", "substrate": "KTaO₃", "face": "(001)", "method": {"program": "dft", "version": "0.2.0 for most permittivities and relaxations of superlattices", "settings": "PAW at 520 eV. Each layer is relaxed in r²SCAN as a strained bulk crystal. Its band edges are those of a dielectric-dependent hybrid, which is PBE0 with its share of exact exchange set once to the inverse of the layer's electronic permittivity in r²SCAN. r²SCAN adds the shifts from a finer k-mesh and from spin–orbit coupling. The potentials at the atoms of an r²SCAN superlattice line up the two layers, whose middles are held while the interfaces relax, and the barriers are the mean of its two interfaces'."}, "check_against_measurements": {"summary": "The barrier for holes was compared with five measured junctions (Schafranek et al., 2011; Treske et al., 2015; Baniecki et al., 2017; Kim et al., 2019; Hoffmann et al., 2026), which are too few for a verdict. Two of the five are photoemission values that their authors think 0.3 and 0.4 eV too small, and two more junctions were left out since laboratories disagree. Its mean error was 0.58 eV in a value, more than the measured values' mean size of 0.34 eV, and 0.43 eV in a change between two junctions, which beats predicting no change (0.73 eV) only through one of the five. Two barriers calculated as 1.1 eV were measured as 0.16 and 0.30 eV, and one calculated as −0.54 eV as 0.15 eV. HSE06, which hadn't been chosen beforehand, did better on the same five, with 0.37 eV in a value and 0.16 eV in a change. The barrier for electrons did worse than predicting no change, with a mean error of 1.2 eV on six junctions, whose values were derived from valence offsets and gaps, or from tunnelling fits that their authors call underestimates (Kim et al., 2017 and 2019; Cho et al., 2021). Alloys and the gaps are unchecked.", "properties": {"barrier for holes": {"bar": "missed, with too few cases, an error in a change of 0.43 eV, against a bar of 0.35 and 0.73 for predicting no change, and an error in a value of 0.58 eV, against a bar of 0.17", "least_change_taken_as_resolved": "0.75 eV"}}, "failed": {"barrier for electrons": "an error in a change of 0.83 eV, against a bar of 0.13 and 0.27 for predicting no change"}}, "warnings": "An alloy is one small ordered cell, the interfaces are undoped, and the atoms don't vibrate. Whether a layer could be grown, or would relax its strain, separate or take another structure, is untested. Each bulk layer keeps a centre of inversion, so a ferroelectric is calculated unpolarised. The superlattice's free planes can polarise. In five junctions with a titanate, barring their moves in the plane changed the r²SCAN line-up by up to 0.05 eV. Relaxed in the DFT code's r²SCAN, eleven alloys' lattice constants lay from 0.1% below to 0.8% above the interpolated ones, so an alloy's strains can be out by that much. Two B cations in equal amounts are in rock-salt order, whose gap may be far from a random alloy's. The layers share an AO plane at one interface and a BO₂ plane at the other, and the barriers are the mean of the two. Those planes leave no charge even where the cations' valences differ, so any electron gas is left out.", "definitions": "The barrier for electrons is the second layer's conduction edge less the first's, and that for holes is the first's valence edge less the second's. Of the four methods, the last is the result, and the only one that the check against measurements speaks of. The substrate only sets the lattice in the plane. Strain is positive under tension, against a lattice that in an alloy is interpolated linearly between calculated ones.", "barriers_from_the_first_layer_into_the_second_eV": {"r²SCAN": {"electrons": -1.92, "holes": 1.116}, "HSE06": {"electrons": -2.327, "holes": 0.808}, "dielectric-dependent hybrid": {"electrons": -2.338, "holes": 0.825}, "that hybrid with spin–orbit coupling": {"electrons": -2.338, "holes": 1.041}}, "calculated_alignment": "staggered (type II)", "layers": [{"material": "LaAl₀.₂₅Lu₀.₇₅O₃", "is_an_ordered_model_of_an_alloy": true, "strains_along_the_cell_vectors_in_the_plane_percent": [-2.32, -2.32], "principal_strains_in_the_plane_percent": [-2.32, -2.32], "strain_along_the_growth_percent": 3.34, "mean_bonds_A": {"Al–O": 1.967, "Lu–O": 2.177}, "warning": "The spin–orbit shift of a valence edge with Lu 4f in it is r²SCAN's, and is too large. In LaLuO₃ the DFT code gives 0.21 eV in r²SCAN, and 0.04 eV in the hybrid itself.", "mean_B_O_B_angles_degrees": {"in the plane": 145.9, "across the plane": 149.0}, "electronic_permittivity_r2scan": 4.4, "share_of_exact_exchange": 0.227, "orbitals_of_the_edges_r2scan": {"valence": {"O 2p": 0.633, "Lu 5p": 0.009, "Lu 4f": 0.33, "La 5d": 0.017, "La 4f": 0.006}, "conduction": {"O 2s": 0.006, "O 2p": 0.038, "Lu 5d": 0.239, "La 5d": 0.21, "La 4f": 0.501}}, "gap_eV": {"r²SCAN": 4.354, "HSE06": 6.055, "dielectric-dependent hybrid": 6.565, "that hybrid with spin–orbit coupling": 6.352}, "structure_before_relaxing_A": {"symbols": ["O", "O", "O", "O", "O", "O", "O", "O", "O", "O", "O", "O", "Al", "Lu", "Lu", "Lu", "La", "La", "La", "La"], "cell": [[5.643, 0.0, 0.0], [0.0, 5.643, 0.0], [0.0, 0.0, 8.285857]], "positions": [[1.269675, 1.551825, -0.207144], [4.091175, 1.269675, 0.207144], [1.551825, 4.373325, -0.207144], [4.373325, 4.091175, 0.207144], [0.282153, 0.0, 2.071464], [2.539347, 2.8215, 2.071464], [1.269675, 1.551825, 4.350073], [4.091175, 1.269675, 3.935784], [1.551825, 4.373325, 4.350073], [4.373325, 4.091175, 3.935784], [-0.282153, 0.0, 6.214393], [3.103653, 2.8215, 6.214393], [0.0, 0.0, 0.0], [2.8215, 2.8215, 0.0], [0.0, 0.0, 4.142929], [2.8215, 2.8215, 4.142929], [2.8215, 0.0, 2.071464], [0.0, 2.8215, 2.071464], [2.8215, 0.0, 6.214393], [0.0, 2.8215, 6.214393]]}, "structure_after_relaxing_A": {"symbols": ["O", "O", "O", "O", "O", "O", "O", "O", "O", "O", "O", "O", "Al", "Lu", "Lu", "Lu", "La", "La", "La", "La"], "cell": [[5.643, 0.0, 0.0], [0.0, 5.643, 0.0], [0.070403, -0.006293, 8.443183]], "positions": [[1.177259, 1.515971, 8.052609], [4.151407, 1.126968, 0.390961], [1.561995, 4.509739, 8.052222], [4.536144, 4.120736, 0.390574], [0.573111, 0.160694, 1.982468], [2.277157, 2.994264, 2.095386], [1.099536, 1.750338, 4.782349], [3.922303, 1.062575, 3.645869], [1.791099, 4.574131, 4.797314], [4.613866, 3.886369, 3.660834], [5.140292, -0.166988, 6.460715], [3.436245, 2.642442, 6.347797], [0.0, 0.0, -0.0], [2.8215, 2.8215, -0.0], [0.035201, -0.003147, 4.221591], [2.856701, 2.818353, 4.221591], [2.919924, -0.200241, 2.008372], [-0.045271, 2.587745, 1.998652], [2.793479, 0.193948, 6.434811], [0.115674, 3.048962, 6.444531]]}}, {"material": "Ba₀.₅Ca₀.₅Sn₀.₇₅Ti₀.₂₅O₃", "is_an_ordered_model_of_an_alloy": true, "strains_along_the_cell_vectors_in_the_plane_percent": [-0.46, -0.46], "principal_strains_in_the_plane_percent": [-0.46, -0.46], "strain_along_the_growth_percent": 1.06, "mean_bonds_A": {"Sn–O": 2.059, "Ti–O": 1.975}, "mean_B_O_B_angles_degrees": {"in the plane": 161.6, "across the plane": 159.7}, "electronic_permittivity_r2scan": 4.41, "share_of_exact_exchange": 0.227, "orbitals_of_the_edges_r2scan": {"valence": {"O 2p": 0.988, "Ba 5p": 0.008}, "conduction": {"O 2s": 0.174, "O 2p": 0.195, "Sn 5s": 0.367, "Ti 4s": 0.009, "Ti 3d": 0.182, "Ba 6s": 0.051, "Ca 4s": 0.013}}, "gap_eV": {"r²SCAN": 3.549, "HSE06": 4.536, "dielectric-dependent hybrid": 5.052, "that hybrid with spin–orbit coupling": 5.055}, "structure_before_relaxing_A": {"symbols": ["O", "O", "O", "O", "O", "O", "O", "O", "O", "O", "O", "O", "Sn", "Sn", "Sn", "Ti", "Ba", "Ca", "Ba", "Ca"], "cell": [[5.643, 0.0, 0.0], [0.0, 5.643, 0.0], [0.0, 0.0, 8.040145]], "positions": [[1.269675, 1.551825, -0.200983], [4.091175, 1.269675, 0.200983], [1.551825, 4.373325, -0.200983], [4.373325, 4.091175, 0.200983], [0.282179, 0.0, 2.010036], [2.539321, 2.8215, 2.010036], [1.269675, 1.551825, 4.221056], [4.091175, 1.269675, 3.81909], [1.551825, 4.373325, 4.221056], [4.373325, 4.091175, 3.81909], [-0.282179, 0.0, 6.030109], [3.103679, 2.8215, 6.030109], [0.0, 0.0, 0.0], [2.8215, 2.8215, 0.0], [0.0, 0.0, 4.020073], [2.8215, 2.8215, 4.020073], [2.8215, 0.0, 2.010036], [0.0, 2.8215, 2.010036], [2.8215, 0.0, 6.030109], [0.0, 2.8215, 6.030109]]}, "structure_after_relaxing_A": {"symbols": ["O", "O", "O", "O", "O", "O", "O", "O", "O", "O", "O", "O", "Sn", "Sn", "Sn", "Ti", "Ba", "Ca", "Ba", "Ca"], "cell": [[5.643, 0.0, 0.0], [0.0, 5.643, 0.0], [-0.011552, 0.026205, 8.103167]], "positions": [[1.131309, 1.703373, 7.725026], [4.017595, 1.196323, -0.076689], [1.613854, 4.472882, 8.179856], [4.500139, 3.965832, 0.378141], [0.124385, 0.396908, 2.033581], [2.558251, 2.650783, 2.083867], [1.289858, 1.595514, 4.343238], [4.135192, 1.406051, 4.111978], [1.496256, 4.263154, 3.991189], [4.34159, 4.073691, 3.759929], [5.507063, -0.370703, 6.069586], [3.073198, 3.018422, 6.0193], [0.0, -0.0, -0.0], [2.8215, 2.8215, -0.0], [-0.005776, 0.013103, 4.051583], [2.815724, 2.834603, 4.051583], [2.881123, -0.022907, 2.067106], [0.112636, 2.798645, 2.129428], [2.750325, 0.049112, 6.036061], [-0.124188, 2.87056, 5.973739]]}}], "superlattice": {"thicknesses_A": {"Ba₀.₅Ca₀.₅Sn₀.₇₅Ti₀.₂₅O₃": 22.3, "LaAl₀.₂₅Lu₀.₇₅O₃": 27.4}, "atoms_held": [1, 3, 6, 8, 11, 14, 17, 20, 23, 26, 29, 31, 34, 36, 39, 42, 45, 48, 51, 53, 56, 59, 63, 66, 70, 73, 76, 79, 82, 85, 89, 92, 95, 98, 102, 105, 108, 111, 115, 118], "structure_before_relaxing_A": {"symbols": ["O", "O", "O", "O", "O", "O", "O", "O", "O", "O", "O", "O", "O", "O", "O", "O", "O", "O", "O", "O", "O", "O", "O", "O", "O", "O", "O", "O", "O", "O", "O", "O", "O", "Sn", "Sn", "Sn", "Sn", "Sn", "Sn", "Sn", "Sn", "Ti", "Ti", "Ti", "Ba", "Ba", "Ba", "Ca", "Ca", "Ca", "Ba", "Ba", "Ca", "Ca", "Ca", "O", "O", "O", "O", "O", "O", "O", "O", "O", "O", "O", "O", "O", "O", "O", "O", "O", "O", "O", "O", "O", "O", "O", "O", "O", "O", "O", "O", "O", "O", "O", "O", "O", "O", "O", "O", "O", "O", "O", "Al", "Al", "Al", "Lu", "Lu", "Lu", "Lu", "Lu", "Lu", "Lu", "Lu", "Lu", "Lu", "La", "La", "La", "La", "La", "La", "La", "La", "La", "La", "La", "La", "La"], "cell": [[5.643, 0.0, 0.0], [0.0, 5.643, 0.0], [0.197042, 0.051612, 49.724054]], "positions": [[1.339903, 1.728779, 49.345913], [1.131309, 1.703373, 7.725026], [1.119757, 1.729578, 15.828193], [4.006043, 1.222528, 8.026478], [3.994491, 1.248733, 16.129645], [1.625406, 4.446677, 0.076689], [1.613854, 4.472882, 8.179856], [1.602302, 4.499087, 16.283023], [4.488587, 3.992037, 8.481308], [4.477035, 4.018242, 16.584475], [0.124385, 0.396908, 2.033581], [0.112833, 0.423113, 10.136748], [0.101281, 0.449318, 18.239915], [2.558251, 2.650783, 2.083867], [2.546699, 2.676988, 10.187034], [2.535147, 2.703193, 18.290201], [1.289858, 1.595514, 4.343238], [1.278306, 1.621719, 12.446405], [1.266754, 1.647924, 20.549572], [4.135192, 1.406051, 4.111978], [4.12364, 1.432256, 12.215145], [4.112088, 1.458461, 20.318312], [1.496256, 4.263154, 3.991189], [1.484704, 4.289359, 12.094356], [1.473152, 4.315564, 20.197523], [4.34159, 4.073691, 3.759929], [4.330038, 4.099896, 11.863096], [4.318486, 4.126101, 19.966263], [5.507063, 5.272297, 6.069586], [5.495511, 5.298502, 14.172753], [3.073198, 3.018422, 6.0193], [3.061646, 3.044627, 14.122467], [3.050094, 3.070832, 22.225634], [-0.0, -0.0, 0.0], [5.631448, 0.026205, 8.103167], [5.619896, 0.05241, 16.206334], [2.809948, 2.847705, 8.103167], [2.798396, 2.87391, 16.206334], [5.637224, 0.013103, 4.051583], [5.625672, 0.039308, 12.15475], [5.61412, 0.065513, 20.257917], [2.815724, 2.834603, 4.051583], [2.804172, 2.860808, 12.15475], [2.79262, 2.887013, 20.257917], [2.881123, 5.620093, 2.067106], [2.869571, 5.646298, 10.170273], [2.858019, 0.029503, 18.27344], [0.112636, 2.798645, 2.129428], [0.101084, 2.82485, 10.232595], [0.089532, 2.851055, 18.335762], [2.750325, 0.049112, 6.036061], [2.738773, 0.075317, 14.139228], [5.518812, 2.87056, 5.973739], [5.50726, 2.896765, 14.076906], [5.495708, 2.92297, 22.180073], [1.092689, 1.592755, 24.003931], [1.163092, 1.586462, 32.447114], [1.233495, 1.580169, 40.890297], [4.13724, 1.197459, 24.785466], [4.207643, 1.191166, 33.228649], [4.278046, 1.184873, 41.671832], [4.151407, 1.126968, 0.390961], [1.477425, 4.586523, 24.003544], [1.547828, 4.58023, 32.446727], [1.618231, 4.573937, 40.88991], [4.521977, 4.191227, 24.785079], [4.59238, 4.184934, 33.228262], [4.662783, 4.178641, 41.671445], [4.536144, 4.120736, 0.390574], [0.558944, 0.231185, 26.376973], [0.629347, 0.224892, 34.820156], [0.69975, 0.218599, 43.263339], [2.26299, 3.064755, 26.489891], [2.333393, 3.058462, 34.933074], [2.403796, 3.052169, 43.376257], [1.085369, 1.820829, 29.176854], [1.155772, 1.814536, 37.620037], [1.226175, 1.808243, 46.06322], [3.908136, 1.133066, 28.040374], [3.978539, 1.126773, 36.483557], [4.048942, 1.12048, 44.92674], [1.776932, 4.644622, 29.191819], [1.847335, 4.638329, 37.635002], [1.917738, 4.632036, 46.078185], [4.599699, 3.95686, 28.055339], [4.670102, 3.950567, 36.498522], [4.740505, 3.944274, 44.941705], [5.055722, 5.552796, 22.412037], [5.126125, 5.546503, 30.85522], [5.196528, 5.54021, 39.298403], [5.266931, 5.533917, 47.741586], [3.422078, 2.712933, 30.742302], [3.492481, 2.70664, 39.185485], [3.562884, 2.700347, 47.628668], [5.628833, 0.070491, 24.394505], [5.699236, 0.064198, 32.837688], [5.769639, 0.057905, 41.280871], [2.807333, 2.891991, 24.394505], [2.877736, 2.885698, 32.837688], [2.948139, 2.879405, 41.280871], [2.8215, 2.8215, 0.0], [5.664034, 0.067344, 28.616096], [5.734437, 0.061051, 37.059279], [5.80484, 0.054758, 45.502462], [2.842534, 2.888844, 28.616096], [2.912937, 2.882551, 37.059279], [2.98334, 2.876258, 45.502462], [2.905757, 5.51325, 26.402877], [2.97616, 5.506957, 34.84606], [3.046563, 5.500664, 43.289243], [5.583562, 2.658236, 26.393157], [5.653965, 2.651943, 34.83634], [5.724368, 2.64565, 43.279523], [2.708909, 0.270732, 22.386133], [2.779312, 0.264439, 30.829316], [2.849715, 0.258146, 39.272499], [2.920118, 0.251853, 47.715682], [5.744507, 3.119453, 30.839036], [0.17191, 3.11316, 39.282219], [0.242313, 3.106867, 47.725402]]}, "structure_after_relaxing_A": {"symbols": ["O", "O", "O", "O", "O", "O", "O", "O", "O", "O", "O", "O", "O", "O", "O", "O", "O", "O", "O", "O", "O", "O", "O", "O", "O", "O", "O", "O", "O", "O", "O", "O", "O", "Sn", "Sn", "Sn", "Sn", "Sn", "Sn", "Sn", "Sn", "Ti", "Ti", "Ti", "Ba", "Ba", "Ba", "Ca", "Ca", "Ca", "Ba", "Ba", "Ca", "Ca", "Ca", "O", "O", "O", "O", "O", "O", "O", "O", "O", "O", "O", "O", "O", "O", "O", "O", "O", "O", "O", "O", "O", "O", "O", "O", "O", "O", "O", "O", "O", "O", "O", "O", "O", "O", "O", "O", "O", "O", "O", "Al", "Al", "Al", "Lu", "Lu", "Lu", "Lu", "Lu", "Lu", "Lu", "Lu", "Lu", "Lu", "La", "La", "La", "La", "La", "La", "La", "La", "La", "La", "La", "La", "La"], "cell": [[5.643, 0.0, 0.0], [0.0, 5.643, 0.0], [0.197042, 0.051612, 49.724054]], "positions": [[1.357524, 1.627751, 49.231345], [1.131309, 1.703373, 7.725026], [1.091164, 1.730679, 15.859518], [4.006043, 1.222528, 8.026478], [3.986492, 1.241307, 16.212623], [1.639853, 4.522006, -0.44734], [1.613854, 4.472882, 8.179856], [1.601701, 4.501898, 16.240561], [4.488587, 3.992037, 8.481308], [4.468633, 4.002736, 16.577533], [0.193776, 0.372124, 2.044456], [0.112833, 0.423113, 10.136748], [0.152761, 0.378008, 18.29755], [2.452372, 2.714027, 2.182516], [2.546699, 2.676988, 10.187034], [2.44719, 2.764897, 18.323144], [1.238881, 1.604775, 4.403854], [1.278306, 1.621719, 12.446405], [1.287809, 1.651327, 20.709732], [4.104294, 1.40971, 4.0399], [4.12364, 1.432256, 12.215145], [4.002757, 1.311124, 20.248303], [1.445953, 4.261622, 4.079909], [1.484704, 4.289359, 12.094356], [1.631725, 4.44542, 20.576901], [4.287073, 4.102273, 3.79414], [4.330038, 4.099896, 11.863096], [4.444902, 4.02281, 19.927739], [5.468701, 5.28995, 6.086423], [5.495511, 5.298502, 14.172753], [3.085946, 3.005259, 6.047699], [3.061646, 3.044627, 14.122467], [3.271164, 2.947472, 22.184531], [-0.024483, -0.013739, -0.019623], [5.631448, 0.026205, 8.103167], [5.614205, 0.032832, 16.227838], [2.809948, 2.847705, 8.103167], [2.77756, 2.86673, 16.229536], [5.608441, 0.016169, 4.070485], [5.625672, 0.039308, 12.15475], [5.634747, 0.061805, 20.358243], [2.766823, 2.84291, 4.071737], [2.804172, 2.860808, 12.15475], [2.906423, 2.868985, 20.330327], [2.83727, 5.599697, 2.069949], [2.869571, 5.646298, 10.170273], [2.846695, -0.022037, 18.314319], [0.048975, 2.75502, 2.347327], [0.101084, 2.82485, 10.232595], [0.05478, 2.771257, 18.255857], [2.742051, 0.054325, 6.041819], [2.738773, 0.075317, 14.139228], [5.510496, 2.893062, 6.046244], [5.50726, 2.896765, 14.076906], [5.696205, 3.084003, 22.356918], [1.116302, 1.582542, 23.892414], [1.163092, 1.586462, 32.447114], [1.235584, 1.579372, 40.87168], [4.134206, 1.164746, 24.609662], [4.207643, 1.191166, 33.228649], [4.279042, 1.182487, 41.651113], [3.917632, 0.991716, 0.014077], [1.528581, 4.597489, 23.980112], [1.547828, 4.58023, 32.446727], [1.616926, 4.566726, 40.878583], [4.538289, 4.188181, 24.700481], [4.59238, 4.184934, 33.228262], [4.660173, 4.177858, 41.648145], [4.732487, 3.861347, 0.466249], [0.567527, 0.246407, 26.301555], [0.629347, 0.224892, 34.820156], [0.698849, 0.21149, 43.20628], [2.274621, 3.056228, 26.418811], [2.333393, 3.058462, 34.933074], [2.415972, 3.034573, 43.345815], [1.122919, 1.79318, 29.181767], [1.155772, 1.814536, 37.620037], [1.254515, 1.79008, 46.012221], [3.934383, 1.146976, 27.946442], [3.978539, 1.126773, 36.483557], [4.054311, 1.102492, 44.928419], [1.774982, 4.629265, 29.158854], [1.847335, 4.638329, 37.635002], [1.964773, 4.656201, 45.923757], [4.604193, 3.963999, 27.966849], [4.670102, 3.950567, 36.498522], [4.765063, 3.928618, 44.871902], [5.182032, 5.477215, 22.344954], [5.118098, 5.537292, 30.818639], [5.196528, 5.54021, 39.298403], [5.316353, 5.45565, 47.604135], [3.430185, 2.712192, 30.719551], [3.492481, 2.70664, 39.185485], [3.572404, 2.779606, 47.589852], [5.684854, 0.05445, 24.322388], [5.699236, 0.064198, 32.837688], [5.768951, 0.056036, 41.254592], [2.798853, 2.879404, 24.306769], [2.877736, 2.885698, 32.837688], [2.952843, 2.876115, 41.261977], [2.893344, 2.840535, 0.047046], [5.672062, 0.070102, 28.56143], [5.734437, 0.061051, 37.059279], [5.837048, 0.036739, 45.397225], [2.855689, 2.884783, 28.566521], [2.912937, 2.882551, 37.059279], [3.010115, 2.885371, 45.461875], [2.930918, 5.50263, 26.316928], [2.97616, 5.506957, 34.84606], [3.054274, 5.491935, 43.272346], [5.587591, 2.668754, 26.283008], [5.653965, 2.651943, 34.83634], [5.744495, 2.646328, 43.222736], [2.76342, 0.190899, 22.377128], [2.767247, 0.263295, 30.804568], [2.849715, 0.258146, 39.272499], [2.946051, 0.305824, 47.58701], [5.753194, 3.117831, 30.81818], [0.17191, 3.11316, 39.282219], [0.261257, 3.069158, 47.658657]]}}, "run_times": ["r²SCAN relaxation of a strained layer in the DFT code, 4 runs (20 atoms): 74 to 159 s each on 16 vCPUs (Intel Xeon).", "r²SCAN bands and permittivity of a strained layer in the DFT code, 2 runs (20 atoms): 217 to 247 s each on 16 vCPUs (Intel Xeon).", "r²SCAN, HSE06, dielectric-dependent hybrid and spin–orbit levels of a strained layer in the DFT code, 2 runs (20 atoms): 351 to 374 s each on 16 vCPUs (AMD EPYC, Intel Xeon).", "r²SCAN relaxation of the superlattice (120 atoms): 246 s on 16 vCPUs (AMD EPYC)."]}